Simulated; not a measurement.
{"formula": "RbAcSiS4", "space_group": "P2_1/m", "property": "spin–orbit splittings at the band edges", "method": {"name": "r²SCAN with spin–orbit coupling", "program": "dft", "known_error": "In our tests on 11 semiconductors with no atom heavier than tellurium, r²SCAN's split-off energies were typically 5% under the measured ones (in Carrier and Wei, arXiv:cond-mat/0403409), while its gaps are usually too narrow, and its spin splittings have had only one test against measurement (Sakano et al., arXiv:1205.3005)."}, "notes": ["The bands, and so the gap, were made self-consistent with spin–orbit coupling, with no atom moved.", "The crystal has an inversion, which with time reversal keeps every level twofold, so no band's spins are split.", "Coordinates of k are in the reciprocal axes of the conventional cell.", "The remaining notes are on the crystal's structure and ground state.", "The gap in r²SCAN+rVV10 is typically 20 to 30% too narrow, by our tests."], "values": {"r²SCAN_gap_without_the_coupling_eV": 3.4, "r²SCAN_gap_with_the_coupling_eV": 3.39, "valence_top_at": "zone-boundary point k = (0.5, 0, −0.5)", "conduction_bottom_at": "near k = (0.44, 0, −0.05)", "valence_spin_splitting_meV": 0, "valence_spin_splitting_coefficient_α_eV_Å": 0, "conduction_spin_splitting_meV": 0, "conduction_spin_splitting_coefficient_α_eV_Å": 0}, "structure": {"cell": {"a": 6.669, "b": 6.689, "c": 9.035, "beta": 107.84}, "sites": [["Rb", "2e", 0.2138, 0.25, 0.431], ["Ac", "2e", 0.2665, 0.25, 0.9514], ["Si", "2e", 0.7, 0.25, 0.8069], ["S", "2e", 0.8722, 0.25, 0.0511], ["S", "2e", 0.8964, 0.25, 0.6646], ["S", "4f", 0.5042, 0.4992, 0.2324]], "relaxed_in": "r²SCAN+rVV10", "starting_structure": "a calculated one from the Alexandria database"}, "ground_state": {"method": "r²SCAN+rVV10", "program": "dft", "energy_above_hull_meV_per_atom": 0, "magnetic_order": "none"}, "notes_on_the_results": {"notes": ["Without the coupling, neither edge is a threefold level that lies clear of the other bands, so no split-off energy is given."]}, "run_times": {"this_property": ["r²SCAN single point, 2 runs (14 atoms): 20 s (24 k-points) and 52 s (96 k-points) on 4 vCPUs (Intel Xeon).", "r²SCAN single point with band energies, 2 runs (14 atoms, 24 k-points): 10 s (bands at 38 k-points) and 16 s (bands at 85 k-points) on 16 vCPUs (Intel Xeon).", "r²SCAN+SOC single point with band energies (14 atoms, 24 k-points, with a search for the band edges over many further k-points): 5.9 min on 16 vCPUs (AMD EPYC).", "Together these used 1.8 vCPU-hours."]}}